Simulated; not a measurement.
{"formula": "Zn5TeSe4", "space_group": "I-4m2", "property": "self-trapping of a carrier as a small polaron", "of": {"carrier": "hole"}, "method": {"name": "r²SCAN supercell at one k-point, searched from several distortions in PBEsol, with the carrier's self-interaction avoided by taking its energy from an orbital of the distorted, neutral cell and its forces from a run with a twentieth of it", "program": "VASP 6.6.1, with our DFT code for the permittivities", "known_error": "In 34 cases in oxides and halides, of which only three were free holes, it agreed with measurement on whether a carrier traps itself."}, "notes": ["Only a few of the crystal's bonds and sites were distorted, so a trap elsewhere isn't ruled out.", "The values leave out spin–orbit coupling.", "The remaining notes are on the crystal's structure and ground state.", "The gap in r²SCAN is typically 20 to 30% too narrow, by our tests.", "With spin–orbit coupling a gap in r²SCAN is usually too narrow, so it needn't be nearer the real one than the gap without."], "structure": {"cell": {"a": 4.078, "c": 28.681}, "sites": [["Zn", "2a", 0, 0, 0], ["Zn", "4e", 0, 0, 0.1937], ["Zn", "4e", 0, 0, 0.4033], ["Te", "2c", 0, 0.5, 0.25], ["Se", "4f", 0, 0.5, 0.0483], ["Se", "4f", 0, 0.5, 0.6451]], "relaxed_in": "r²SCAN", "starting_structure": "a calculated one from the Materials Project"}, "values": {"trapping_energy_eV": 0.0}, "ground_state": {"method": "r²SCAN", "program": "our DFT code", "energy_above_hull_meV_per_atom": 15, "magnetic_order": "none"}, "notes_on_the_results": {"notes": ["The supercell has 90 atoms, and its images lie 12.2 Å apart. In that cell, at one mean-value k-point, away from Γ, VASP relaxed six starting distortions with PBEsol, in which none bound the hole, and then the likeliest of them with r²SCAN. In r²SCAN, at that k-point, the undistorted cell's highest filled orbital is 49% on Se, 31% on Te and 21% on Zn, counting only what lies within spheres about the atoms.", "No self-trapped hole was found. From the likeliest starting structure it spread too far to count as localised in both functionals, even when the forces that it exerts on the atoms were artificially increased. So the trapping energy is given as 0. A large polaron, wider than the cell, isn't ruled out.", "A starting distortion around a single atom was calculated for Te, Se and Zn. A lower state may have been missed, since the starting structures covered one of the three sites of Zn. The valence-band top is mixed with Zn's 3d levels, which r²SCAN puts too high. That favours a free hole, so a hole that would trap itself may have been missed."]}, "run_times": {"this_property": ["Our DFT code, r²SCAN single point (10 atoms, 49 k-points): 7 s on 4 vCPUs (Intel Xeon 6975P-C).", "Our DFT code, r²SCAN DFPT Γ-point phonons, permittivity and Born charges with their ground state (10 atoms, 81 k-points, 392-point k-mesh for the density and further k-points of its own for the field's response): 68 s on 16 vCPUs (AMD EPYC).", "pydefect, finite-size charge corrections: 3 s on 4 vCPUs (Intel Xeon)."]}}